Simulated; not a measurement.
{"formula": "Zr5S8", "space_group": "C2/m", "property": "optical response and colour of a metal", "method": {"name": "r²SCAN", "program": "dft", "known_error": "In our tests on 21 metals, its reflectance near 633 nm missed the measured one by 4 percentage points in the median, but by 19 to 28 in copper, TiN and AuAl₂, and in an earlier test by 38 in VN."}, "notes": ["The spectrum is that of independent particles, without local fields or spin–orbit coupling. The free electrons' damping isn't calculated, but taken as 0.1 eV. The transitions between bands are smeared by 0.1 eV, and their lifetimes, which would smooth peaks and dips, are left out.", "A reflectance is a flat surface's at normal incidence, and the colour is that of its mirror reflection in daylight. They and ε are means over polarisations. The film is free-standing and has that mean ε, and the sunlight is AM1.5G. The sphere is far smaller than the wavelength, and a value for a range is a mean over photon energy. The dip is the lowest clear local minimum from 390 to 750 nm, and its place is only rough.", "The lowest plasmon is taken as the first energy at which ε₁ rises through zero with an ε₂ under 2, or under 5 if that zero is sharp. The strongest peak of energy loss can lie far higher. Over 8 eV ε₁ often grazes zero, so the plasmon can be many eV wide, and another zero could have counted. Its energy hasn't been tested against measurement."], "structure": {"cell": {"a": 12.282, "b": 7.298, "c": 8.734, "beta": 133.92}, "sites": [["Zr", "2a", 0, 0, 0], ["Zr", "4h", 0, 0.2601, 0.5], ["Zr", "4i", 0.2583, 0, 0.007], ["S", "4i", 0.0353, 0, 0.3301], ["S", "4i", 0.4581, 0, 0.6645], ["S", "8j", 0.2086, 0.2469, 0.1703]], "relaxed_in": "r²SCAN", "starting_structure": "a guess, made by putting other elements into another crystal's structure, and relaxing or resizing it with learned potentials"}, "values": {"unscreened_plasma_energy_of_free_electrons_eV": 2.56, "least_unscreened_plasma_energy_over_polarisations_eV": 1.18, "polarisation_of_plasmon_and_onset": "in the direction in which the crystal conducts best", "lowest_plasmon_eV": 19.69, "interband_onset_eV": null, "reflectance_percent": {"450 nm": 29, "550 nm": 19, "633 nm": 18, "650 nm": 20}, "permittivity_at_633_nm": {"ε1": 2.5, "ε2": 3.5}, "dip_in_reflectance": {"wavelength_nm": 600, "reflectance_percent": 16}, "interband_ε2": {"0.5 eV": 17, "0.75 eV": 16, "1 eV": 14, "1.25 eV": 13, "1.5 eV": 7.6, "2 eV": 3.3, "3 eV": 7.1, "5 eV": 6.4}, "colour_CIELAB": {"L*": 51, "a*": 3, "b*": -16, "C*": 16}, "sunlight_absorbed_by_an_opaque_piece_percent": 65, "daylight_through_a_10_nm_film_percent": 70, "width_of_hyperbolic_range_eV": 0.12, "absorption_of_a_small_sphere_in_water_um2_per_um3": {"400 to 700 nm": 12, "700 to 1350 nm": 13}, "mean_interband_ε2_from_800_to_2500_nm": 14}, "ground_state": {"method": "r²SCAN", "program": "dft", "energy_above_hull_meV_per_atom": 35, "magnetic_order": "none"}, "notes_on_the_results": {"notes": ["The free electrons' plasma energy is 2.56 eV (3.2 perpendicular to the ab plane, 2.9 along b and 1.2 along a). The plasmon is given for light polarised in the direction in which the crystal conducts best. That polarisation's ε₁ first rises through zero at 1.63 eV, but with an ε₂ of 5.7 that is too damped to count as a plasmon. The lowest zero that is sharp, or has little loss, is the plasmon at 19.69 eV.", "Up to 8 eV, the mean ε₂ of the transitions between bands has local peaks of 7.3 at 3.0 eV and 8.7 at 6.4 eV. For light polarised in the direction in which the crystal conducts best, the ε₂ of the transitions between bands is already over 1 at 0.3 eV, the lowest energy that is looked at, so no onset is given. A clear window, in which it stays under 1 just above the plasmon, is looked for only where the plasmon lies under 5 eV.", "At 633 nm, depending on the polarisation, the reflectance runs from 16 to 22%, a contrast of 6 points.", "Between 0.5 and 5 eV, a small sphere of it in water absorbs with its most prominent peak at 1.76 eV, where its cross-section for each volume is 22 μm² per μm³ and ε is −0.27 + 5.2i for the polarisation that absorbs most. By 5 eV that cross-section has risen further, to 27. The sphere's plasmon needs ε₁ near −3.5 and a small ε₂.", "From 0.36 eV to 0.48 eV the crystal is hyperbolic: ε₁ is negative for one polarisation and positive for another, and in both larger in size than ε₂. The loss matters least at 0.42 eV, where ε is −38 + 30i perpendicular to the ab plane and 18 + 17i along a. Its lower end is set by the positive ε₁, and just beyond it ε is 17 + 17i along a. Its upper end is set by the positive ε₁, and just beyond it ε is 19 + 19i along a.", "The remaining notes are on the crystal's structure and ground state.", "The crystal lies 35 meV per atom above another structure of this formula, one built by analogy with a form of ScZr₄S₈, in space group R-3m."]}, "run_times": {"this_property": ["r²SCAN single point with independent-particle optics (13 atoms, 6×6×6 k-mesh, 105 empty bands): 28 min on 16 vCPUs (AMD EPYC)."]}}